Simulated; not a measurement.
{"formula": "BNH2Br2", "space_group": "Cmc2_1", "property": "band gap", "method": {"name": "HSE06, without phonons or spin–orbit coupling, but for the values that name the coupling", "program": "dft"}, "notes": ["Coordinates of k are in the reciprocal axes of the conventional cell."], "structure": {"cell": {"a": 12.804, "b": 6.608, "c": 4.668}, "sites": [["B", "4a", 0, 0.1144, 0], ["N", "4a", 0, 0.093, 0.3394], ["H", "8b", 0.0632, 0.1731, 0.4145], ["Br", "8b", 0.132, 0.2642, 0.8915]], "relaxed_in": "r²SCAN+rVV10", "starting_structure": "a calculated one from the Alexandria database"}, "values": {"band_gap_eV": 6.08, "gap_type": "direct", "valence_top_at": "zone-boundary point k = (1, 0, 0)", "conduction_bottom_at": "zone-boundary point k = (1, 0, 0)", "least_direct_gap_eV": 6.08, "band_gap_with_spin_orbit_eV": 6.05}, "ground_state": {"method": "r²SCAN+rVV10", "program": "dft", "energy_above_hull_meV_per_atom": 44, "band_gap_eV": 5.25, "magnetic_order": "none"}, "notes_on_the_results": {"notes": ["The gap with spin–orbit coupling is HSE06's, less the 0.03 eV that the coupling takes from the gap in r²SCAN on this structure."], "on_the_method": {"known_error": "In our tests on 19 halides to which it gave over 6 eV, HSE06 was 2 eV narrower than the measured gap on average."}}, "run_times": {"this_property": ["HSE06 single point with band energies (12 atoms, 32 k-points, bands at 4 k-points): 5 s on 16 vCPUs (AMD EPYC).", "r²SCAN single point, 2 runs (12 atoms): 11 s (48 k-points) and 23 s (192 k-points) on 4 vCPUs (Intel Xeon).", "r²SCAN single point with band energies, 2 runs (12 atoms, 48 k-points): 9 s (bands at 4 k-points) and 23 s (bands at 77 k-points) on 4 vCPUs (Intel Xeon).", "r²SCAN+SOC single point with band energies (12 atoms, 48 k-points, with a search for the band edges over many further k-points): 16 s on 16 vCPUs (Intel Xeon).", "Together these used 10 vCPU-minutes.", "Of these, the runs added for a study of the band edges with spin–orbit coupling (methods run: r²SCAN, r²SCAN+SOC) used 8.7 vCPU-minutes.", "A calculation may also rest on runs that weren't added for it."]}}